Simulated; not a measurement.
{"formula": "Li2SmErSe4", "space_group": "P2/m", "property": "refractive index and optical absorption", "method": {"name": "r²SCAN by independent particles, moved to HSE06's gap, without excitons, local fields, phonons or spin–orbit coupling", "program": "our DFT code", "known_error": "We have no test with 4f electrons held in the core, and in our tests on 54 other crystals with direct gaps over 1.2 eV, it missed the refractive index measured below the gap by 3% on average."}, "notes": ["The 4f electrons of Sm and Er are held in the core, so every transition from or to them is missing, and the real crystal can absorb light below these onsets.", "The onsets share the error of HSE06's gap. In our tests on six semiconductors with 4f electrons in the core, HSE06's gap was narrower than the measured one, mostly an edge of absorption, by 0.35 eV on average and by up to 0.6.", "The remaining notes are on the crystal's structure and ground state.", "Sm and Er are calculated as trivalent, with their 4f electrons held in the core, so those moments and levels are left out. Their PAW files are pslibrary's, regenerated with an added f projector that was set by agreement with VASP.", "Sm's empty 4f level may really lie below the conduction band, and narrow the gap.", "The gap in r²SCAN is typically 20 to 30% too narrow, by our tests."], "values": {"refractive_index_at_long_wavelengths": 2.48, "electronic_permittivity": 6.17, "refractive_index_at_589_nm": 2.67, "refractive_index_at_589_nm_by_polarisation": {"perpendicular to the bc plane": 2.56, "along b": 2.72, "along c": 2.72}, "birefringence_at_long_wavelengths": 0.114, "birefringence_at_589_nm": 0.157, "abbe_number": null, "onset_of_direct_absorption_at_1_per_μm_eV": 3.33, "onset_above_band_gap_eV": 1.06, "onset_of_direct_absorption_at_10_per_μm_eV": 3.42, "direct_absorption_at_589_nm_per_μm": 0, "efficiency_of_an_ideal_solar_cell_0.5_μm_thick_by_direct_absorption_percent": 3.1}, "structure": {"cell": {"a": 6.911, "b": 4.081, "c": 7.072, "beta": 109.93}, "sites": [["Li", "1a", 0, 0, 0], ["Li", "1f", 0, 0.5, 0.5], ["Sm", "1e", 0.5, 0.5, 0], ["Er", "1g", 0.5, 0, 0.5], ["Se", "2m", 0.2459, 0, 0.7418], ["Se", "2n", 0.2493, 0.5, 0.2564]], "relaxed_in": "r²SCAN", "starting_structure": "a calculated one from the Alexandria database"}, "ground_state": {"method": "r²SCAN", "program": "our DFT code", "energy_above_hull_meV_per_atom": 4, "magnetic_order_without_4f_moments": "none"}, "notes_on_the_results": {"notes": ["Every transition is moved up by 0.39 eV, which makes the least direct gap 2.29 eV, as in HSE06. That is also its band gap, to within 0.02 eV.", "The transition across r²SCAN's least direct gap, at Γ, is weak: its Kane energy 2|p|²/m is 0.02 eV, as a mean over polarisations. The first transition at that point whose mean Kane energy is 1 eV or more lies 1.11 eV higher.", "Direct absorption that is under 1 per μm, but can still matter in a thick piece, begins at the least direct gap of 2.29 eV.", "The polarisations' onsets lie close together: their spread, from where one reaches 1 per μm to where all do, is 0.06 eV.", "Up to 9 eV, the mean ε₂, smoothed by 0.1 eV, has peaks of 11 at 3.9 eV and 11 at 6.2 eV.", "The mean index rises by 0.1694 from 656 to 486 nm, for an Abbe number of 9.9, which doesn't count, since the crystal absorbs at or near those wavelengths.", "Sunlight (AM1.5G) offers 9.3 mA/cm² above the band gap of 2.28 eV, of which a film 500 nm thick on a mirror, with no reflection at its front, absorbs 1.7. With only the radiative loss of a perfect absorber with that gap, a film's efficiency would be 3.1%."]}, "run_times": {"this_property": ["Our DFT code, HSE06 single point with band energies (8 atoms, 54 k-points, bands at 3 k-points): 95 s on 16 vCPUs (Intel Xeon).", "Our DFT code, r²SCAN single point with independent-particle optics (8 atoms, 96 k-points, 24-point k-mesh for the optics, 92 bands, k·p interpolation between the k-points): 63 s on 4 vCPUs (Intel Xeon).", "Our DFT code, r²SCAN single point with independent-particle optics (8 atoms, 96 k-points, 1 k-point for the optics, 25 empty bands): 32 s on 4 vCPUs (Intel Xeon).", "Together these used 32 vCPU-minutes."]}}